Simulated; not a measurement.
{"formula": "SrCrO3", "space_group": "I4/mcm", "property": "Bader charges", "method": {"name": "r²SCAN+U (U = 1 eV on Cr), with Bader's analysis of the density", "program": "our DFT code", "known_error": "In our tests on over 100 crystals, our DFT code's and VASP's mean charges of an element differed by 0.01 e in the median, and by about 0.3 e at most, in perchlorates, where our DFT code's match a calculation with all the electrons."}, "notes": ["Sites are numbered by element in the order of the structure's list, and are given only where an element's atoms differ by 0.05 e or more.", "A Bader charge is not an oxidation state: in a salt it's usually smaller, and in an alloy it also counts how the atoms share the space.", "Our own script averages the atoms' charges, and gives any maximum of the density on a bond between two like atoms of a non-metal or metalloid to those atoms.", "The remaining notes are on the crystal's structure and ground state.", "r²SCAN+U can choose the wrong magnetic order, or give one to a crystal that really has none.", "With a U, an order of the d orbitals can distort a crystal far more than it really does."], "values": {"mean_charges_e": {"Sr": 1.63, "Cr": 2.08, "O": -1.24}, "charges_of_unlike_sites_e": {"O1": -1.19, "O2": -1.26}, "mean_basin_volumes_Å3": {"Sr": 14.8, "Cr": 6.6, "O": 11.4}}, "structure": {"cell": {"a": 5.451, "c": 7.497}, "sites": [["Sr", "4a", 0, 0, 0.25], ["Cr", "4d", 0, 0.5, 0], ["O", "4b", 0, 0.5, 0.25], ["O", "8h", 0.2452, 0.7452, 0]], "relaxed_in": "r²SCAN+U (U = 1 eV on Cr)", "starting_structure": "a calculated one from the Open Quantum Materials Database"}, "ground_state": {"method": "r²SCAN+U", "program": "our DFT code", "energy_above_hull_meV_per_atom": null, "magnetic_order": "antiferromagnetic"}, "notes_on_the_results": {"notes": ["The remaining notes are on the crystal's structure and ground state.", "The crystal's structure is within 0.1 Å of space group P4/mmm.", "The starting structure has space group Imma with 10 atoms in the primitive cell.", "In our tests on oxides of tetravalent or pentavalent Cr, so narrow a gap in r²SCAN with a U was typically a quarter of HSE06's. So it may be several times too narrow, though the only one that we could set against measurement was too wide.", "The search for the ground state also went on from the structure and moments of another calculation of this crystal, which had ended lower than its usual starts, and whose times aren't counted here. That calculation began from its own structure, in space group I4/mcm, which may have been a measured one."]}, "run_times": {"this_property": ["Our DFT code, r²SCAN+U single point with Bader charges (20 atoms, 245 k-points, spin-polarised): 11 s on 16 vCPUs (Intel Xeon)."]}}